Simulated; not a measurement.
{"formula": "LaRhIn5", "space_group": "P4/mmm", "property": "surface energy and work function", "of": {"face": "(1 0 0)", "terminations": ["3 In, with LaRhIn2 at 2.35 Å beneath it as cut", "LaRhIn2, with 3 In at 2.35 Å beneath it as cut"]}, "method": {"name": "r²SCAN on a slab", "program": "dft", "known_error": "In our r²SCAN tests, work functions were 0.2 eV too low on average and up to 0.7 (37 faces of 16 crystals), and five elements' mean surface energies within 21% of measurement; compounds' are untested."}, "notes": ["The surface stress is rough: in our test on one face of a metal, it went from 0.8 to 1.9 N/m with the mesh and the thickness.", "The cut breaks 16.7 In–In (3.33 Å), 11.1 La–In (3.33 Å) and 5.6 Rh–In (2.77 Å) bonds per nm², for the two new faces together.", "The slab's two sides differ, so its energy and stress are their means, and any pair of numbers is in the order of the terminations.", "The slab is bare and stoichiometric. A learned potential (PET-OMat) chose its cut and starting positions, from which r²SCAN relaxed it, with its middle held. A reconstruction may have been missed, and no other thickness was tried."], "structure": {"cell": {"a": 4.704, "c": 7.646}, "sites": [["La", "1a", 0, 0, 0], ["Rh", "1b", 0, 0, 0.5], ["In", "1c", 0.5, 0.5, 0], ["In", "4i", 0, 0.5, 0.3084]], "relaxed_in": "r²SCAN", "starting_structure": "a calculated one from the Materials Project", "slab": {"atoms": 21, "thickness_A": 14.1, "surface_cell": {"a": 4.7, "b": 7.65, "gamma": 90.0}}}, "values": {"mean_surface_energy_J_per_m2": 0.94, "work_function_eV": [4.33, 3.75], "mean_tensile_surface_stress_averaged_over_directions_N_per_m": 1.3, "outer_atoms_move_out_from_slab_middle_A": [{"In": 0.05}, {"In": 0.1, "Rh": -0.18, "La": 0.05}]}, "ground_state": {"method": "r²SCAN", "program": "dft", "energy_above_hull_meV_per_atom": 0, "magnetic_order": "none"}, "notes_on_the_results": {"notes": ["Another cut of this face gives 1.01 J/m²."]}, "run_times": {"this_property": ["The learned potential PET-OMat, first guess at the structure, which DFT may not use (7 atoms): 11 s on 4 vCPUs (AMD EPYC).", "The learned potential PET-OMat, screening and relaxations of candidate slabs, 4 runs (at most 112 atoms): from 26 s (1 face) to 2.5 min (13 faces) on 16 vCPUs, summing to 4.1 min.", "r²SCAN relaxation in a fixed cell, 5 runs (cell with vacuum): from 15 s (14 atoms, 64 k-points, 5 steps) to 2.1 min (56 atoms, 20 k-points, 5 steps) on 16 vCPUs (AMD EPYC), summing to 5.5 min.", "r²SCAN single point, 4 runs: from 29 s (7 atoms, 1,296 k-points) to 68 s (7 atoms, 1,428 k-points) on 4 vCPUs (AMD EPYC), summing to 3.2 min.", "r²SCAN single point, 6 runs: from 23 s (14 atoms, 672 k-points) to 2.0 min (56 atoms, 42 k-points, cell with vacuum) on 16 vCPUs (AMD EPYC), summing to 6.0 min.", "Together these used 4.4 vCPU-hours.", "These runs were for 5 cuts of its faces together."]}}